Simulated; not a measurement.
{"formula": "La4IrAl", "space_group": "F-43m", "property": "electric field gradients and quadrupole couplings", "method": {"name": "r²SCAN", "program": "dft", "known_error": "These runs use the DFT code's usual PAW data, as the ground state did."}, "notes": ["The gradients are for atoms at rest. Vzz is the tensor's principal value of largest size. A coupling is the size of eQVzz/h, for the isotope's tabulated quadrupole moment Q (Stone, IAEA, INDC(NDS)-0833, 2021). A site's number counts its element's sites in the structure's order.", "Spin–orbit coupling is left out, which can move the gradients at and beside Ir. In our tests it moved some heavy elements' by next to nothing, and Bi's in Bi₂Se₃ by over half.", "At La1, La2, La3 and Al, a coarser mesh of k-points may change the gradient by up to a quarter, or by 0.04 × 10²¹ V/m² where it is small.", "The gradients are those of the magnetic state, whose order, uneven filling of the orbitals or slight distortion can give a site a gradient or an asymmetry that the structure's symmetry forbids. Where it makes a site's atoms differ, the largest is given. An NQR line leaves out the hyperfine field of that order, which would split it."], "caution": "The crystal's structure or ground state is in some doubt; see the notes after the results.", "structure": {"cell": {"a": 14.155}, "sites": [["La", "16e", 0.0988, 0.0988, 0.0988], ["La", "24f", 0.3117, 0, 0], ["La", "24g", 0.5545, 0.25, 0.25], ["Ir", "16e", 0.8901, 0.8901, 0.8901], ["Al", "16e", 0.3227, 0.3227, 0.3227]], "relaxed_in": "r²SCAN", "starting_structure": "a calculated one from the Alexandria database"}, "values": {"sites": {"La1": {"Vzz_1e21_V_per_m2": -10.5, "asymmetry": 0.0, "isotope": "139La", "quadrupole_coupling_size_MHz": 52.2, "highest_NQR_line_MHz": 11.2}, "La2": {"Vzz_1e21_V_per_m2": -3.5, "asymmetry": 0.44, "isotope": "139La", "quadrupole_coupling_size_MHz": 17.4, "highest_NQR_line_MHz": 3.66}, "La3": {"Vzz_1e21_V_per_m2": 6.05, "asymmetry": 0.05, "isotope": "139La", "quadrupole_coupling_size_MHz": 30.1, "highest_NQR_line_MHz": 6.45}, "Ir": {"Vzz_1e21_V_per_m2": 25.9, "asymmetry": 0.0, "Vzz_axis": "along ⟨111⟩", "isotope": "191Ir", "quadrupole_coupling_size_MHz": 511, "highest_NQR_line_MHz": 256}, "Al": {"Vzz_1e21_V_per_m2": 0.42, "asymmetry": 0.0, "isotope": "27Al", "quadrupole_coupling_size_MHz": 1.5, "highest_NQR_line_MHz": 0.449}}}, "ground_state": {"method": "r²SCAN", "program": "dft", "energy_above_hull_meV_per_atom": 4, "magnetic_order": "ferromagnetic", "kind_of_order_is_decided_in_this_method": false}, "notes_on_the_results": {"notes": ["Among the atoms of Ir, Vzz lies along 4 different directions.", "By Löwdin's projections in the DFT code, Ir's d orbitals hold 8.05 electrons, and dxy + dx²−y² − (dxz + dyz)/2 − dz² is −0.04, with z along the axis of Vzz. These counts move charge from anions to cations, so they compare only between sites with like neighbours, and to about 0.03 electron. A positive imbalance makes Vzz more positive, but uneven p orbitals, which aren't counted, often outweigh it.", "The gradient at Ir is less sure than the known error says.", "The remaining notes are on the crystal's structure and ground state.", "The magnetic order is undecided, since the lowest states are too close to rank with confidence. DFT often gives a metal weak moments that the real one lacks, so this one's may not be real."]}, "run_times": {"this_property": ["r²SCAN single point with electric field gradients (24 atoms, 7×7×7 k-mesh, spin-polarised): 6.1 min on 16 vCPUs (Intel Xeon).", "r²SCAN single point with electric field gradients on a coarser k-mesh as a check (24 atoms, 5×5×5 k-mesh, spin-polarised): 7.9 min on 4 vCPUs (Intel Xeon).", "r²SCAN single point (24 atoms, 5×5×5 k-mesh, spin-polarised): 4.0 min on 16 vCPUs (Intel Xeon).", "Together these used 3.2 vCPU-hours."]}}